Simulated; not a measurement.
{"formula": "Ni4Pd", "space_group": "Immm", "property": "magnetic moments under pressure", "method": {"name": "r²SCAN, from cells of slightly less and more volume with the shape and atoms relaxed, at 0 K", "program": "dft", "known_error": "In our tests of r²SCAN on three strongly magnetic metals, the net moment's fall with pressure was within 12% of the measured one in two of them, but three times too small in YFe₂, and in 29 crystals whose d ln m/d ln V was 1 or more, another meta-GGA found no magnetic order in half, and typically differed by a factor of two in the rest."}, "notes": ["The remaining notes are on the crystal's structure and ground state.", "r²SCAN can give a metal moments that are too large, or that the real one lacks, and can choose the wrong order."], "values": {"log_moment_slope_with_log_volume": 0.64, "hydrostatic_bulk_modulus_GPa": 206}, "structure": {"cell": {"a": 2.568, "b": 3.489, "c": 12.851}, "sites": [["Ni", "4i", 0, 0, 0.2026], ["Ni", "4i", 0, 0, 0.3904], ["Pd", "2a", 0, 0, 0]], "relaxed_in": "r²SCAN", "starting_structure": "a calculated one from the Alexandria database"}, "ground_state": {"method": "r²SCAN", "program": "dft", "energy_above_hull_meV_per_atom": 42, "magnetic_order": "ferromagnetic"}, "notes_on_the_results": {"notes": ["With 2% less and more volume (steps of 0.02 in ln V), and the shape and atoms relaxed, in the same magnetic order, the pressure changes by +4.33 and −3.89 GPa, which is a bulk modulus of 206 GPa. Each 1% of volume changes a by 0.31%, b by 0.36% and c by 0.34%.", "The integral of the spin density's size, which is 0.83 μB per atom, changes by −1.24% when squeezed and by +1.34% when stretched, so d ln m/d ln V is 0.64. The net moment changes by −0.031 and +0.036 μB per formula unit."]}, "run_times": {"this_property": ["r²SCAN relaxation in a fixed cell, 8 runs (5 atoms, 1,620 k-points, spin-polarised): from 15 s (1 step) to 36 s (3 steps) on 16 vCPUs (AMD EPYC), summing to 3.2 min."]}}